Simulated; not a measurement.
{"title": "A matched pair for the selective deposition of HfO₂: Hf(NMe₂)₄, with SiMe₃(NMe₂) as the inhibitor, on oxidised Co and on HfO₂", "precursor": "Hf(NMe₂)₄ [tetrakis(dimethylamido)hafnium]", "inhibitor": "SiMe₃(NMe₂) [(dimethylamino)trimethylsilane]", "co-reactant": "H₂O [water]", "series": ["Selective deposition: Hf(NMe₂)₄ [tetrakis(dimethylamido)hafnium], after SiMe₃(NMe₂) [(dimethylamino)trimethylsilane], on two surfaces. The first is each member in turn, and the second is amorphous HfO₂ with 6.7 OH per nm²", "Selective deposition: Hf(NMe₂)₄ [tetrakis(dimethylamido)hafnium], after each inhibitor, on two surfaces. The first is wurtzite CoO(0001) with 5.7 bridging OH per nm² (a model of cobalt's native oxide), and the second is amorphous HfO₂ with 6.7 OH per nm²"], "method": "Plane-wave PAW DFT, on periodic slabs. Learned potentials quenched any glass and proposed the poses and paths, and r²SCAN+rVV10 refined the lowest, so it gives the structures, bond lengths and charges. The other functionals' energies are single points on those structures, with hybrids only where the slab has a gap. A lower pose or path may exist, and only a few sorts of first reaction were searched. On a layer those were up to three sorts at what is left of the surface, and one attack on the inhibitor.", "known_errors": "Such calculations failed our test of whether they predict a measured selectivity. A kinetic rule, which we fixed beforehand, turned their energies into a call of growth on one surface, on the other, or with no selectivity. It was right for 22 of 50 published cases (44%), where always saying “no selectivity” is right for 25. Of the 25 selective cases it got 6 and had 3 backwards, and it called 9 of the other 25 selective. Where all the functionals agreed it was right for 19 of 38. On 24 further cases it got 11, as does that same guess. This tests the slabs, the energies and that rule together, and says nothing of any one energy's accuracy. The simpler comparisons of rates that are given here weren't tested themselves, and neither they nor the methods' agreement should be read as a forecast of whether or where a film grows. Each surface is one small, ideal patch, which is taken to stay as it is. A rate is that of the most reactive site that was found, however scarce, so a face with few such sites can seem as reactive as one with many. Steps, grain boundaries, dirt, later reactions, the precursor's decomposition in the gas and the growth of nuclei are left out, so a ratio of first steps' rates isn't a film's selectivity. This method's transition states missed our check against measurements: r²SCAN+rVV10 put 18 of 19, mostly of small molecules on silicon and metals, lower against the gas than experiments do, and was off by 0.38 eV on average (76% of their mean size, or 3.7 decades in a rate at 250 °C), and rev-vdW-DF2 by 0.30 eV (59%). A second check judged r²SCAN+rVV10's mean errors by pass marks that we fixed beforehand. Its measurements are mostly of small molecules, and its desorptions mostly of weakly bound ones, near 200 K. The 55 free-energy barriers to desorption from metals were 22% off, mostly too high, which passes, but is no better than guessing one value for all (rev-vdW-DF2 was 30% off, mostly too low, and misses). Without Au and Ag r²SCAN+rVV10's error is 32%, which would miss. The 31 on bare oxides and graphite were 18% off, which passes (rev-vdW-DF2 was 29% off, and misses). The 20 prefactors of desorption were 1.5 decades off, mostly too high, which only just passes, but is no better than guessing one value for all. The 16 free-energy barriers to a first reaction on metals were 26% off, mostly too low, which misses (rev-vdW-DF2 was 26% off, mostly too low, and misses). The 14 free-energy barriers to a layer's decomposition on metals were 51% off, mostly too high, which misses, and is no better than guessing one value for all (rev-vdW-DF2 was 50% off, and misses). The worst was four times too high, in a perfect layer that left its fragments no free site, and 3 more layers gave no value. The 10 chances that a precursor reacts at a collision were 4.2 decades off, too high in 8, which misses, and is no better than guessing one value for all (rev-vdW-DF2 was 4.0 decades off, too high in 8, and misses). About half of those references are our estimates from the dose that saturates a face, whereas the calculation is for its best site. The 12 chances that H₂ or CH₄ reacts at a collision with a metal were 1.6 decades off, too high in 12, which passes (rev-vdW-DF2 was 1.0 decades off, too high in 10, and passes). The 43 full layers' densities were 27% off, which misses. On metals the outcome was right for 42 of 43 molecules that react on heating, and 18 of 27 that leave whole, which misses. Another 5 of its slowest cases hadn't ended. No rate was checked for a precursor of Mo, Ru or Hf, on a native oxide, or for any precursor on a layer. On the cobalt oxide, rev-vdW-DF2 and optB88-vdW nearly close the slab's gap (to 0.1 and 0.2 eV, against 0.9 in r²SCAN+rVV10 and 2.6 in HSE06-D3(BJ)), so their values there deserve less trust. For two layers' loss by heat they put the products 0.4 to 1.1 eV (18 to 36%) below r²SCAN+rVV10's, where HSE06-D3(BJ) put them 0.3 eV above.", "definitions": "Energies are electronic ones, in eV, with no zero-point term. A binding energy, a top and a reaction energy count from the surface and the molecule apart, and are negative where they lie lower. A reaction's top is its highest saddle, or what stands in for one, and its products may lie higher still. Its barrier is that top above the whole molecule's bound state, as it's given. No barrier was searched between that state and the gas or a path's start, so the desorption barrier is taken as the binding's size. A reaction's values are those of the site where its path was followed, and its product may lie lower at another. A table of the fastest reaction's rates takes each method's own fastest at each temperature. But on a layer each reaction's way in from the gas was followed too, and gives the top where it's the harder step. A layer's loss counts from the intact layer, with any co-reactant apart. It's that of one of the better-held molecules, so a weaker one may go sooner, and the last ones later. A method that has no value for it is given r²SCAN+rVV10's in the fates. Those and the uptakes are a freshly dosed layer's, before any co-reactant. A star marks what is bound to the surface, and ·H a molecule or ligand that has taken up a hydrogen.", "rates": {"about": "Rates are by transition-state theory, from each named method's energies on r²SCAN+rVV10's structures, with a value for each temperature. The spread is the range of the methods' logarithms. rev-vdW-DF2 and optB88-vdW are close kin, so their agreement shows little. Gases are ideal, with their translation, rigid rotation, symmetry number and spin. Calculated vibrations are r²SCAN+rVV10's harmonic ones, of the whole molecule and of the surface's light atoms that it engages. A small imaginary one counts as real, and any under 50 cm⁻¹ is raised to that. Estimated vibrations come from a rule of ours, which turns a gas's rigid motions into soft vibrations and is fitted to calculated ones, so their prefactors are only typical ones. On 919 calculated states, most of them outside that fit, it misses the free energy's thermal part by 12% on average (about 13-fold in a rate at 280 °C), and by far more with bulky ligands, so it's shifted to match a like calculated state where there is one. For a bulky precursor that is bonded or reacting on an insulator's layer, that shift instead comes from fits of ours to how tightly its structure is held, made on about 4,000 calculated states. With each face left out in turn, they miss those states' thermal part by 5% on average (about threefold in a rate at 250 °C). They're less sure in the most crowded states, and at a top that is no saddle. Every site is taken to cover 0.2 nm², to match the calculated one, to ignore its neighbours and to trap each molecule that strikes it while it's empty. Desorption follows from that by detailed balance. “At once” marks a constant over kT/h, about 10¹³ s⁻¹, where this theory fails and no spread is given. A reaction's rate is how fast an unreacted site is converted for good, if that were its only reaction. A product can fall back until its by-product leaves, or until a further step uses it up, which is assumed to take a second. Only the time that a site spends unreacted is counted, so a rate can exceed that step's. A reaction with no barrier, whose product lies below the bound molecule, is taken straight from the gas, with no wait as that molecule, so its rate is an upper limit. A layer's group that leaves as a molecule counts as lost only once it's in the gas. The rate includes the wait for a molecule, so it can't exceed the collisions, and methods that all reach that limit may still differ on the barrier. Tunnelling, other conformers and a weakly bound molecule's free gliding are left out, so the spread isn't the whole error. These are single steps on an ideal face, and not rates of growth.", "celsius": [150, 250, 350], "pressures_Pa": {"precursor": 10, "inhibitor": 100, "co-reactant": 100}}, "surfaces": {"oxidised Co": {"is": "wurtzite CoO(0001) with 5.7 bridging OH per nm² (a model of cobalt's native oxide)", "note": "A real native oxide is disordered, has the metal beneath it, and is closer to Co(OH)₂ and rock-salt CoO, whose Co has six bonds. Wurtzite stands in for those because a rock-salt slab had several orbital states within about 0.1 eV, between which repeated runs differed. No Hubbard U is applied to Co.", "slab's_band_edges_from_the_vacuum_eV": {"r²SCAN+rVV10": {"highest_filled": -4.19, "lowest_empty": -3.25}, "HSE06-D3(BJ)": {"highest_filled": -5.26, "lowest_empty": -2.65}}}, "HfO₂": {"is": "amorphous HfO₂ with 6.7 OH per nm²", "note": "This is one patch of 1.2 nm² of one glass, whose sites differ from each other and from other patches'.", "slab's_band_edges_from_the_vacuum_eV": {"r²SCAN+rVV10": {"highest_filled": -5.69, "lowest_empty": -1.4}, "HSE06-D3(BJ)": {"highest_filled": -6.39, "lowest_empty": -1.07}}}}, "precursor_on_the_clean_surfaces": {"HfO₂": {"cell": "1.19 nm², 105 atoms before the gas, 1×1 k-points and 540 eV", "doubts": ["Some of these results are doubtful; see the notes after them."], "whole_molecule": {"held_by": "1 bond between its Hf and the face's O, 1 bond between its N and the face's Hf and 1 hydrogen bond between its N and the face's H", "shortest_distances_Å": {"its Hf to the face's O": 2.13, "its N to the face's Hf": 2.33, "its N to the face's H": 1.88}, "its_most_stretched_bond": "Hf–N, by 11%", "bader_charge_of_the_bound_molecule_e": 0.07, "binding_energy_eV": {"r²SCAN+rVV10": -2.19, "rev-vdW-DF2": -1.83, "optB88-vdW": -2.14, "HSE06-D3(BJ)": -2.18, "ωB97M-V": -2.24, "spread": "0.41 eV (19%)"}, "vibrations": "calculated", "desorption": {"log10_rate_constant_per_second": {"r²SCAN+rVV10": [-2.5, 2.2, 5.5], "rev-vdW-DF2": [1.7, 5.7, 8.3], "optB88-vdW": [-1.9, 2.7, 5.9], "HSE06-D3(BJ)": [-2.4, 2.3, 5.5], "ωB97M-V": [-3.2, 1.7, 5.0], "spread": [4.9, 4.0, 3.3]}}}, "fastest_reaction_by_r²SCAN+rVV10_at_250_C": {"equation": "O–H* + Hf(NMe₂)₄ → O–Hf(NMe₂)₃* + HNMe₂", "doubts": ["Some of these results are doubtful; see the notes after them."], "sort": "exchange of its NMe₂ with the face's O–H", "lengths_at_its_top_Å": {"O–H, parting": 1.1, "H–N, forming": 1.5, "Hf–O, forming": 2.56}, "desorption_barrier_of_the_by_product_eV": {"r²SCAN+rVV10": 1.08, "rev-vdW-DF2": 0.94, "optB88-vdW": 1.08, "HSE06-D3(BJ)": 0.92, "ωB97M-V": 1.17, "spread": "0.25 eV (23%)"}, "vibrations": "calculated and estimated", "notes_on_the_results": {"doubts": ["Another proposed path, which might be lower, came to nothing in DFT."]}}, "other_reactions": [{"equation": "Hf(NMe₂)₄ → HfC₈H₂₄N₄(H)*, with what it took from the face in brackets", "no_result": "DFT followed it, but its top, its product or its rate was unsound, so its values are left out. As calculated it wasn't clearly faster than those that are given, though it might be."}, {"equation": "Hf(NMe₂)₄ → Hf(NMe₂)₃* + NMe₂*", "no_result": "DFT followed it, but its top, its product or its rate was unsound, so its values are left out. As calculated it wasn't clearly faster than those that are given, though it might be."}], "notes_on_the_results": {"doubts": ["The face has rearranged under the bound molecule, in that 1 of its Hf–O bonds parted. The binding includes that, and no barrier to it was searched for."]}}, "oxidised Co": "It isn't given here."}, "inhibitor_on_the_clean_surfaces": {"oxidised Co": {"cell": "1.40 nm², 120 atoms before the gas, 1×1 k-points and 540 eV", "whole_molecule": {"held_by": "1 hydrogen bond between its N and the face's H", "shortest_distances_Å": {"its N to the face's H": 1.92}, "bader_charge_of_the_bound_molecule_e": 0.02, "binding_energy_eV": {"r²SCAN+rVV10": -0.81, "rev-vdW-DF2": -0.68, "optB88-vdW": -0.88, "HSE06-D3(BJ)": -0.79, "spread": "0.20 eV (25%)"}, "vibrations": "calculated", "desorption": {"log10_prefactor_per_second_at_250_C": 17.6, "log10_rate_constant_per_second": {"r²SCAN+rVV10": [9.1, 10.8, 11.9], "rev-vdW-DF2": [10.7, 12.0, 12.9], "optB88-vdW": [8.3, 10.1, 11.3], "HSE06-D3(BJ)": [9.3, 10.9, 12.0], "spread": [2.4, 1.9, 1.6]}}}, "fastest_reaction_by_r²SCAN+rVV10_at_250_C": {"equation": "SiMe₃(NMe₂) → SiMe₃* + NMe₂* (one of its paths)", "sort": "scission of its Si–NMe₂ bond", "lengths_at_its_top_Å": {"Si–N, parting": 2.5, "Si–O, forming": 1.77, "N–Co, forming": 2.01}, "bader_charge_of_the_gas's_atoms_at_its_end_e": 0.27, "reaction_energy_eV": {"r²SCAN+rVV10": -1.3, "rev-vdW-DF2": -1.17, "optB88-vdW": -1.39, "HSE06-D3(BJ)": -1.21, "spread": "0.22 eV (17%)"}, "vibrations": "calculated", "log10_prefactor_per_second_at_250_C": 10.7}, "other_reactions": [{"equation": "SiMe₃(NMe₂) → SiMe₃* + NMe₂* (one of its paths)", "doubts": ["Some of these results are doubtful; see the notes after them."], "r²SCAN+rVV10": {"reaction_energy_eV": -1.03}, "notes_on_the_results": {"doubts": ["No barrier was found.", "At 250 °C its product mostly falls back.", "Its path starts from a shallow minimum 0.45 eV above the bound molecule in r²SCAN+rVV10, so a molecule that has settled needs at least that much."]}}, {"equation": "O–H* + SiMe₃(NMe₂) → O–SiMe₃* + HNMe₂", "doubts": ["Some of these results are doubtful; see the notes after them."], "r²SCAN+rVV10": {"reaction_energy_with_the_by_product_in_the_gas_eV": -0.82}, "notes_on_the_results": {"doubts": ["Another proposed path, which might be lower, came to nothing in DFT.", "Its saddle is very loose, or another motion's."]}}]}, "HfO₂": {"cell": "1.19 nm², 105 atoms before the gas, 1×1 k-points and 540 eV", "whole_molecule": {"held_by": "1 bond between its N and the face's Hf", "shortest_distances_Å": {"its N to the face's Hf": 2.73}, "its_most_stretched_bond": "Si–N, by 4%", "bader_charge_of_the_bound_molecule_e": 0.02, "binding_energy_eV": {"r²SCAN+rVV10": -1.17, "rev-vdW-DF2": -0.89, "optB88-vdW": -1.18, "HSE06-D3(BJ)": -1.27, "ωB97M-V": -1.31, "spread": "0.42 eV (36%)"}, "vibrations": "calculated", "desorption": {"log10_prefactor_per_second_at_250_C": 19.3, "log10_rate_constant_per_second": {"r²SCAN+rVV10": [6.9, 9.3, 10.9], "rev-vdW-DF2": [10.4, 12.1, "at once"], "optB88-vdW": [6.9, 9.3, 10.9], "HSE06-D3(BJ)": [5.8, 8.4, 10.1], "ωB97M-V": [5.3, 8.0, 9.8], "spread": [5.1, 4.1, null]}}}, "fastest_reaction_by_r²SCAN+rVV10_at_250_C": {"equation": "O–H* + SiMe₃(NMe₂) → O–SiMe₃* + HNMe₂", "sort": "exchange of its NMe₂ with the face's O–H", "lengths_at_its_top_Å": {"O–H, parting": 1.67, "H–N, forming": 1.04, "Si–O, forming": 1.85}, "reaction_energy_with_the_by_product_in_the_gas_eV": {"r²SCAN+rVV10": -0.96, "rev-vdW-DF2": -0.85, "optB88-vdW": -0.94, "HSE06-D3(BJ)": -1.02, "ωB97M-V": -0.95, "spread": "0.17 eV (18%)"}, "desorption_barrier_of_the_by_product_eV": {"r²SCAN+rVV10": 0.95, "rev-vdW-DF2": 0.84, "optB88-vdW": 1.01, "HSE06-D3(BJ)": 0.97, "ωB97M-V": 0.93, "spread": "0.17 eV (18%)"}, "vibrations": "calculated", "log10_prefactor_per_second_at_250_C": 11.8}, "other_reactions": [{"equation": "SiMe₃(NMe₂) → SiMe₃* + NMe₂*, with further changes of bonds", "doubts": ["Some of these results are doubtful; see the notes after them."], "r²SCAN+rVV10": {"reaction_energy_eV": -1.41}, "notes_on_the_results": {"doubts": ["Bonds other than its own changed too, and the energies include that.", "Its reaction energy is that of a lower form of the product, to which no way was calculated."]}}]}}, "inhibitor_layers": {"oxidised Co": {"form": "a layer of SiC₃H₉ from SiMe₃(NMe₂), held by Si–O bonds, in place of some of the face's H (SiMe₃(NMe₂) + H* → SiC₃H₉* + C₂H₇N)", "molecules_in_the_cell": 4, "molecules_per_nm2": 2.8, "height_Å": 3.5, "bonds_to_the_face": {"Si–O": {"for_each_molecule": 1.0, "mean_Å": 1.64}}, "share_of_the_face_hidden_from_above": 0.92, "widest_opening_from_above_Å": 0.7, "widest_opening_with_one_missing_Å": 5.4, "face's_protons_left_in_the_cell": {"O–H": 4}, "energy_of_adding_the_first_eV": {"r²SCAN+rVV10": -0.92, "rev-vdW-DF2": -0.76, "optB88-vdW": -0.9, "HSE06-D3(BJ)": -0.98, "spread": "0.22 eV (24%)"}, "loss_by_heat": {"equation": "C₃H₉OSi* + H* → C₃H₁₀OSi", "doubts": ["Some of these results are doubtful; see the notes after them."], "note": "In r²SCAN+rVV10 its top is crossed far faster than this, and the rate is set by the escape of what leaves.", "reaction_energy_with_the_by_product_adsorbed_eV": {"r²SCAN+rVV10": 1.34, "rev-vdW-DF2": 0.82, "optB88-vdW": 0.92, "HSE06-D3(BJ)": 1.53, "spread": "0.71 eV (53%)"}, "reaction_energy_with_the_by_product_in_the_gas_eV": {"r²SCAN+rVV10": 2.57, "rev-vdW-DF2": 1.68, "optB88-vdW": 2.08, "HSE06-D3(BJ)": 2.9, "spread": "1.22 eV (47%)"}, "vibrations": "calculated", "log10_rate_per_molecule_per_second": {"r²SCAN+rVV10": [-11.1, -5.5, -1.6], "rev-vdW-DF2": [-0.5, 3.1, 5.5], "optB88-vdW": [-5.3, -0.7, 2.3], "HSE06-D3(BJ)": [-15.0, -8.6, -4.3], "spread": [14.5, 11.7, 9.8]}, "notes_on_the_results": {"doubts": ["Its saddle is very loose, or another motion's."]}}, "loss_by_H₂O": {"equation": "C₃H₉OSi* + H₂O → C₃H₁₀OSi + OH*", "doubts": ["Some of these results are doubtful; see the notes after them."], "reaction_energy_with_the_by_product_in_the_gas_eV": {"r²SCAN+rVV10": 0.86, "rev-vdW-DF2": 0.68, "optB88-vdW": 0.92, "HSE06-D3(BJ)": 0.99, "spread": "0.31 eV (36%)"}, "the_same_with_the_product_settled_to_a_lower_form_which_the_rates_do_not_use_eV": {"r²SCAN+rVV10": 0.7, "rev-vdW-DF2": 0.58, "optB88-vdW": 0.8, "HSE06-D3(BJ)": 0.84, "spread": "0.26 eV (37%)"}, "vibrations": "calculated", "log10_rate_per_molecule_per_second": {"r²SCAN+rVV10": [-2.2, -1.1, -0.7], "rev-vdW-DF2": [-3.2, -2.4, -1.8], "optB88-vdW": [-3.1, -2.1, -1.5], "HSE06-D3(BJ)": [-3.7, -2.3, -1.7], "spread": [1.5, 1.3, 1.1]}, "notes_on_the_results": {"doubts": ["A stretch of its way has no located saddle, and a higher one may lie there.", "Its saddle is very loose, or another motion's.", "This is of H₂O's binding. The face has rearranged under the bound molecule, in that 2 of its Co–O bonds parted. The binding includes that, and no barrier to it was searched for."]}}, "notes_on_the_results": {"doubts": ["The direct exchange is slow. This form is taken to come instead from the faster scission of the Si–N bond, whose amide then takes a proton of the face's and leaves as the amine, by steps whose barriers weren't calculated."]}}, "HfO₂": {"height_Å": 3.5, "bonds_to_the_face": {"Si–O": {"for_each_molecule": 1.0, "mean_Å": 1.66}}, "share_of_the_face_hidden_from_above": 0.76, "widest_opening_from_above_Å": 3.5, "widest_opening_with_one_missing_Å": 5.1, "face's_protons_left_in_the_cell": {"O–H": 5}, "energy_of_adding_the_first_eV": {"r²SCAN+rVV10": -1.02, "rev-vdW-DF2": -0.89, "optB88-vdW": -1.01, "HSE06-D3(BJ)": -1.08, "ωB97M-V": -1.03, "spread": "0.19 eV (19%)"}, "loss_by_heat": {"equation": "C₃H₉OSi* + H* → C₃H₁₀OSi", "note": "In r²SCAN+rVV10 its top is crossed far faster than this, and the rate is set by the escape of what leaves.", "reaction_energy_with_the_by_product_adsorbed_eV": {"r²SCAN+rVV10": 0.79, "rev-vdW-DF2": 0.72, "optB88-vdW": 0.72, "HSE06-D3(BJ)": 0.78, "ωB97M-V": 0.82, "spread": "0.10 eV (13%)"}, "reaction_energy_with_the_by_product_in_the_gas_eV": {"r²SCAN+rVV10": 2.28, "rev-vdW-DF2": 2.02, "optB88-vdW": 2.25, "HSE06-D3(BJ)": 2.31, "ωB97M-V": 2.36, "spread": "0.34 eV (15%)"}, "vibrations": "calculated", "log10_rate_per_molecule_per_second": {"r²SCAN+rVV10": [-7.8, -2.8, 0.5], "rev-vdW-DF2": [-4.7, -0.3, 2.6], "optB88-vdW": [-7.4, 0.8], "HSE06-D3(BJ)": [-8.2, -3.1, 0.3], "ωB97M-V": [-8.7, -3.6, -0.1]}}, "loss_by_H₂O": {"equation": "C₃H₉OSi* + H₂O → C₃H₁₀OSi + OH*", "reaction_energy_with_the_by_product_in_the_gas_eV": {"r²SCAN+rVV10": 0.47, "rev-vdW-DF2": 0.45, "optB88-vdW": 0.6, "HSE06-D3(BJ)": 0.62, "ωB97M-V": 0.55, "spread": "0.17 eV (36%)"}, "vibrations": "calculated", "log10_rate_per_molecule_per_second": {"r²SCAN+rVV10": [0.6, 1.0, 1.1], "rev-vdW-DF2": [0.1, 0.3, 0.5], "optB88-vdW": [0.1, 0.5, 0.7], "HSE06-D3(BJ)": [-0.7, -0.3, 0.0], "ωB97M-V": [-0.4, 0.3, 0.5], "spread": [1.3, 1.3, 1.1]}}}}, "precursor_on_a_full_layer": {"oxidised Co": {"cell": "1.40 nm², with 168 atoms in the slab and its layer, 1×1 k-points and a cutoff of 540 eV", "whole_molecule": {"held_by": "no bond or hydrogen bond, going by distances", "shortest_distances_Å": {"its Hf to an inhibitor's H": 3.2}, "height_of_its_Hf_above_the_undisturbed_layer's_highest_heavy_atom_Å": 4.2, "bader_charge_of_the_bound_molecule_e": 0.01, "binding_energy_eV": {"r²SCAN+rVV10": -0.59, "rev-vdW-DF2": -0.52, "optB88-vdW": -0.79, "HSE06-D3(BJ)": -0.64, "spread": "0.27 eV (46%)"}, "vibrations": "estimated", "desorption": {"log10_rate_constant_per_second": {"r²SCAN+rVV10": ["at once", "at once", "at once"], "rev-vdW-DF2": ["at once", "at once", "at once"], "optB88-vdW": [11.0, 12.5, "at once"], "HSE06-D3(BJ)": [12.8, "at once", "at once"]}}}, "other_reactions": [{"equation": "O–H* + Hf(NMe₂)₄ → O–Hf(NMe₂)₃* + HNMe₂", "doubts": ["Its way in between the inhibitors wasn't followed all the way from the gas, and may have a higher point.", "Some of these results are doubtful; see the notes after them."], "notes_on_the_results": {"doubts": ["Its saddle wasn't followed down to the reactants and the products.", "Its product has a HfC₆H₁₈N₃O with no bond to the face or the layer. Whether that would stay wasn't calculated.", "The search drew one of the face's own O atoms 4.5 Å up in the products, and the energies include that. No barrier to that was calculated.", "Other bonds changed too, or an inhibitor was pushed up, and the energies include that."]}}]}, "HfO₂": {"note": "These take the layer as given, though r²SCAN+rVV10 doesn't show it to stay at 350 °C.", "cell": "1.19 nm², with 141 atoms in the slab and its layer, 1×1 k-points and a cutoff of 540 eV", "not_searched": ["The clean face's reaction Hf(NMe₂)₄ → Hf(NMe₂)₃* + NMe₂* wasn't searched here."], "whole_molecule": {"held_by": "no bond or hydrogen bond, going by distances", "shortest_distances_Å": {"its N to an inhibitor's H": 2.48}, "height_of_its_Hf_above_the_undisturbed_layer's_highest_heavy_atom_Å": 0.6, "bader_charge_of_the_bound_molecule_e": 0.01, "binding_energy_eV": {"r²SCAN+rVV10": -0.94, "rev-vdW-DF2": -0.76, "optB88-vdW": -1.22, "HSE06-D3(BJ)": -1.06, "ωB97M-V": -1.1, "spread": "0.46 eV (49%)"}, "vibrations": "estimated", "desorption": {"log10_prefactor_per_second_at_250_C": 19.1, "log10_rate_constant_per_second": {"r²SCAN+rVV10": [9.2, 11.1, 12.4], "rev-vdW-DF2": [11.4, 12.9, "at once"], "optB88-vdW": [5.9, 8.5, 10.1], "HSE06-D3(BJ)": [7.8, 10.0, 11.4], "ωB97M-V": [7.3, 9.6, 11.1], "spread": [5.5, 4.4, null]}}}, "fastest_reaction_by_r²SCAN+rVV10_at_250_C": {"equation": "Hf(NMe₂)₄ → HfC₈H₂₄N₄(H)*, with what it took from the face in brackets", "doubts": ["Some of these results are doubtful; see the notes after them."], "sort": "a reaction in which the face's O–H bond parts", "lengths_at_its_top_Å": {"O–H, parting": 1.2, "N–H, forming": 1.34}, "reaction_energy_eV": {"r²SCAN+rVV10": -0.79, "rev-vdW-DF2": -0.58, "optB88-vdW": -1.09, "HSE06-D3(BJ)": -0.82, "ωB97M-V": -0.91, "spread": "0.51 eV (65%)"}, "vibrations": "calculated and estimated", "log10_prefactor_per_second_at_250_C": 10.8, "notes_on_the_results": {"doubts": ["By r²SCAN+rVV10 at 250 °C its product mostly falls back, so its rate rests on the assumed further step, and would be higher if that is quicker.", "Its product has a HfC₈H₂₅N₄ with no bond to the face or the layer. Whether that would stay wasn't calculated."]}}, "other_reactions": [{"equation": "O–H* + Hf(NMe₂)₄ → O–Hf(NMe₂)₃* + HNMe₂", "doubts": ["Some of these results are doubtful; see the notes after them."], "notes_on_the_results": {"doubts": ["The search drew one of the face's own O atoms 2.1 Å up in the products, and the energies include that. No barrier to that was calculated.", "Other bonds changed too, or an inhibitor was pushed up, and the energies include that."]}}, {"equation": "O–[C₃H₉Si]* + Hf(NMe₂)₄ → O–Hf(NMe₂)₃* + [C₃H₉Si]NMe₂, where the inhibitor's group is in square brackets", "doubts": ["Some of these results are doubtful; see the notes after them."], "notes_on_the_results": {"doubts": ["Its saddle wasn't followed down to the reactants and the products.", "Other bonds changed too, or an inhibitor was pushed up, and the energies include that."]}}]}}, "precursor_on_a_layer_with_one_molecule_missing": {"oxidised Co": {"cell": "1.40 nm², with 156 atoms in the slab and its layer, 1×1 k-points and a cutoff of 540 eV", "whole_molecule": {"held_by": "bonding of its Hf to the face's O and hydrogen bonding of its N to the face's H", "shortest_distances_Å": {"its N to the face's H": 2.09, "its Hf to the face's O": 2.19}, "height_of_its_Hf_above_the_undisturbed_layer's_highest_heavy_atom_Å": 0.2, "bader_charge_of_the_bound_molecule_e": -0.05, "binding_energy_eV": {"r²SCAN+rVV10": -0.78, "rev-vdW-DF2": -0.2, "optB88-vdW": -0.67, "HSE06-D3(BJ)": -0.79, "spread": "0.59 eV (76%)"}, "vibrations": "estimated", "desorption": {"log10_rate_constant_per_second": {"r²SCAN+rVV10": ["at once", "at once", "at once"], "rev-vdW-DF2": ["at once", "at once", "at once"], "optB88-vdW": ["at once", "at once", "at once"], "HSE06-D3(BJ)": ["at once", "at once", "at once"]}}}, "fastest_reaction_by_r²SCAN+rVV10_at_250_C": {"equation": "O–H* + Hf(NMe₂)₄ → O–Hf(NMe₂)₃* + HNMe₂", "sort": "exchange of its NMe₂ with the face's O–H", "lengths_at_its_top_Å": {"O–H, parting": 1.17, "H–N, forming": 1.39, "Hf–O, forming": 2.13}, "vibrations": "calculated and estimated", "log10_prefactor_per_second_at_250_C": 12.4}, "other_reactions": [{"equation": "O–[C₃H₉Si]* + Hf(NMe₂)₄ → O–Hf(NMe₂)₃* + [C₃H₉Si]NMe₂, where the inhibitor's group is in square brackets", "doubts": ["Some of these results are doubtful; see the notes after them."], "notes_on_the_results": {"doubts": ["Other bonds changed too, or an inhibitor was pushed up, and the energies include that."]}}]}, "HfO₂": {"note": "These take the layer as given, though r²SCAN+rVV10 doesn't show it to stay at 350 °C.", "cell": "1.19 nm², with 129 atoms in the slab and its layer, 1×1 k-points and a cutoff of 540 eV", "not_searched": ["The clean face's reaction Hf(NMe₂)₄ → Hf(NMe₂)₃* + NMe₂* wasn't searched here."], "whole_molecule": {"held_by": "no bond or hydrogen bond, going by distances", "shortest_distances_Å": {"its H to the face's Hf": 2.69}, "height_of_its_Hf_above_the_undisturbed_layer's_highest_heavy_atom_Å": 0.2, "bader_charge_of_the_bound_molecule_e": 0.01, "binding_energy_eV": {"r²SCAN+rVV10": -1.04, "rev-vdW-DF2": -0.9, "optB88-vdW": -1.33, "HSE06-D3(BJ)": -1.25, "ωB97M-V": -1.15, "spread": "0.43 eV (41%)"}, "vibrations": "estimated", "desorption": {"log10_prefactor_per_second_at_250_C": 19.1, "log10_rate_constant_per_second": {"r²SCAN+rVV10": [8.1, 10.2, 11.6], "rev-vdW-DF2": [9.7, 11.5, 12.7], "optB88-vdW": [4.6, 7.4, 9.3], "HSE06-D3(BJ)": [5.6, 8.2, 9.9], "ωB97M-V": [6.8, 9.1, 10.7], "spread": [5.1, 4.1, 3.4]}}}, "other_reactions": [{"doubts": ["Its top is a structure with a sum of its reacting bonds' lengths held where, in DFT's own scan along that, the force on its spring changed sign.", "Some of these results are doubtful; see the notes after them."], "notes_on_the_results": {"doubts": ["Its top is a constrained structure, and no saddle.", "Other bonds changed too, or an inhibitor was pushed up, and the energies include that."]}}]}}, "comparison": {"about": "These are calculated steps on ideal slabs, and no forecast of whether or where a film grows, even where the methods agree. A rule that we built on such steps called 22 of 50 published cases of selective deposition rightly (44%), where always saying “no selectivity” gets 25. What follows comes from the same states as the rates above. The precursor's uptake is how often an empty site gains it for at least a second. Where the bound molecule stays that long, every collision is assumed to count, less any that a calculated saddle before that state turns back. Otherwise it's the collisions times the chance of its likeliest reaction that leaves its central atom there. It has a range where a product can fall back or carry that atom off, or where the whole molecule, if it ignored its neighbours, would fill most sites but leaves within a second, as the further step that uses that state up takes a second or no time. Where r²SCAN+rVV10 has a by-product leave within that second, its calculated exit is the further step, and gives no range. By our own criterion the inhibitor stays where a lone molecule takes the layer's form within 100 s at 100 Pa, and then can't return to the gas within a second. A form that loses an H to a metal, or an acidic one to a bare metallic nitride's N or a metal's adsorbed O (whose hop to the metal is assumed), stays instead unless it's over 0.2 eV uphill in free energy, with that H adsorbed or gone as H₂ at 0.1 Pa, and always where we lack the H's energy. The layer is then taken to be complete, unless heat removes one of its molecules, or takes one over the top of a scission on a metal (other than a β hydrogen's), within a second, which may only thin it, and the precursor then has no rate. Nor has it where a form that wouldn't last crosses such a top, or loses one of two fragments other than H, sooner than it returns to the gas. Otherwise, where no form stays the surface is taken to be clean, though a few molecules may still break there, and where only another form does, whose layer wasn't calculated, the precursor has no rate. A layer is full by our own cut-off on what a further molecule gains, and a missing molecule's site is as it was before the inhibitor came. Further bonds, cross-links and reactions of a molecule's leftover ligands are left out, and only a few sorts of loss were searched. A form that has given off a by-product is assumed not to return, though on a hydroxylated oxide it might, by taking a neighbouring OH's proton.", "the_inhibitor's_fate": {"oxidised Co": {"r²SCAN+rVV10": ["stays", "stays", "stays"], "rev-vdW-DF2": ["stays", "thins or decomposes", "thins or decomposes"], "optB88-vdW": ["stays", "stays", "thins or decomposes"], "HSE06-D3(BJ)": ["stays", "stays", "stays"]}, "HfO₂": {"r²SCAN+rVV10": ["stays", "stays", "thins or decomposes"], "rev-vdW-DF2": ["stays", "stays", "thins or decomposes"], "optB88-vdW": ["stays", "stays", "thins or decomposes"], "HSE06-D3(BJ)": ["stays", "stays", "thins or decomposes"], "ωB97M-V": ["stays", "stays", "stays"]}}, "at_250_C": {"the inhibitor": "By r²SCAN+rVV10, on oxidised Co the inhibitor stays, and on HfO₂ it stays. On oxidised Co the layer is taken to form by a scission of Si–N and then the amine's leaving, whose barriers weren't all calculated. On oxidised Co H₂O removes a better-held molecule of the layer in very roughly 10^1 s (C₃H₉OSi* + H₂O → C₃H₁₀OSi + OH*, +0.9 eV). What that leaves can differ from the calculated gap. On HfO₂ heat removes a better-held molecule of the layer in about 10^3 s (C₃H₉OSi* + H* → C₃H₁₀OSi, +2.3 eV). What that leaves can differ from the calculated gap. On HfO₂ H₂O removes a better-held molecule of the layer in about 10^-1 s (C₃H₉OSi* + H₂O → C₃H₁₀OSi + OH*, +0.5 eV). What that leaves can differ from the calculated gap. On HfO₂ one more molecule would still lower the free energy, by about 0.8 eV, so a real layer is probably denser, and may block better. By rev-vdW-DF2, on oxidised Co it thins or decomposes. The film's own surface is like HfO₂, so in this model further doses of the inhibitor would fare on the film as they do there."}}, "run_times": {"about": "Measured hours of all the calculations that this pair draws on, most of which other records share. A card is a GPU.", "programs": ["dft", "dft", "PET-MAD-S 1.6.0", "PET-OMat-S 1.0.0", "simple-dftd3 1.7"], "r²SCAN+rVV10": {"core_hours": 2327.34, "card_hours": 1.98}, "rev-vdW-DF2": {"core_hours": 115.58}, "optB88-vdW": {"core_hours": 130.92}, "HSE06-D3(BJ)": {"core_hours": 697.99, "card_hours": 0.6}, "ωB97M-V": {"core_hours": 35.39, "card_hours": 0.89}, "searches, and other runs": {"core_hours": 795.21, "card_hours": 0.41}}}